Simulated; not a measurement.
{"formula": "SrAgSn3", "space_group": "Cmcm", "property": "plasma frequency and Fermi velocity", "method": {"name": "r²SCAN", "program": "The DFT code and BoltzTraP2 26.3.1", "known_error": "In our tests on 28 metals, its plasma frequencies missed the measured ones by 13% in the median and were mostly too high, most of all in the magnets Fe and FeSn, at 1.7 and 2.6 times the measured."}, "notes": ["BoltzTraP2 interpolated the bands from 2276 irreducible k-points. The sums over the Fermi surface are at 300 K, without spin–orbit coupling. The plasma frequency is Drude's, unscreened. All electrons are taken to have one mean free path λ, which isn't calculated. Correlations that make electrons heavier are left out.", "The remaining notes are on the crystal's structure and ground state.", "r²SCAN puts grey tin, the reference for Sn, about 0.1 eV per atom too far below white tin, the metal (against the real difference in Mehl et al., arXiv:2010.07168). So a metal's formation energy can be about 0.1 eV too high for each Sn atom, as our fit to measured intermetallics also finds, with a wide scatter. That changes its energy above the hull only where elemental Sn is a competing phase."], "caution": "The crystal's structure or ground state is in some doubt; see the notes after the results.", "structure": {"cell": {"a": 7.071, "b": 11.53, "c": 6.941}, "sites": [["Sr", "4c", 0, 0.2351, 0.25], ["Ag", "4c", 0, 0.6348, 0.25], ["Sn", "4c", 0, 0.8673, 0.25], ["Sn", "8e", 0.2711, 0, 0]], "relaxed_in": "r²SCAN", "starting_structure": "a calculated one from the Alexandria database"}, "values": {"plasma_frequency_eV": 5.24, "rms_fermi_velocity_1e5_m_per_s": 9.99, "resistivity_times_mean_free_path_1e-16_ohm_m2": 19.5, "lowest_plasma_frequency_eV": 2.32, "highest_plasma_frequency_eV": 6.49, "resistivity_times_mean_free_path_along_best_axis_1e-16_ohm_m2": 13.1, "resistivity_times_mean_free_path_along_worst_axis_1e-16_ohm_m2": 73.3}, "ground_state": {"method": "r²SCAN", "program": "dft", "energy_above_hull_meV_per_atom": 54, "magnetic_order": "none"}, "notes_on_the_results": {"notes": ["The plasma frequency is 6.49 eV along c, 5.89 along a and 2.32 along b, with a root mean square of 5.24. On their own k-mesh, these sums have 0.30 states per eV and atom at the Fermi level.", "The resistivity times λ is 13.1 × 10⁻¹⁶ Ω m² along c, 15.5 along a and 73.3 along b, with a harmonic mean of 19.5.", "The remaining notes are on the crystal's structure and ground state.", "Another structure of this formula, one from OQMD in space group I4mm, lies 11 meV per atom below the crystal."]}, "run_times": {"this_property": ["r²SCAN single point with band energies, 10 runs (10 atoms, 180 k-points): from 8 s (bands at 58 k-points) to 42 s (bands at 1,138 k-points) on 16 vCPUs, summing to 3.7 min.", "BoltzTraP2, band interpolation and Boltzmann transport, 5 runs (10 atoms, 6 bands): from 12 s (58 irreducible k-points) to 38 s (2,276 irreducible k-points) on 4 vCPUs (Intel Xeon), summing to 96 s.", "Together these used 66 vCPU-minutes."]}}